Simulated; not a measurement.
{"step": "Al(CH3)3Cl* + WCl4* → Al(CH3)2Cl* + W(CH3)Cl4*", "face": "W(110)", "about": "Part of a network of reactions for the thermal atomic layer deposition of W on itself. The slab was cut from the crystal at rev-vdW-DF2's lattice (a = 3.172 Å), and is 6.7 Å thick, with its lowest 50% of atoms held. In rev-vdW-DF2's tests of this slab with Cl, CO and an adatom, a finer k-mesh than the energies' moved an energy of adsorption by up to 0.04 eV (2.1%), a wider cell (where the site was the same) by 0.010 eV (0.5%), and more held layers by 0.02 eV (0.8%), where the percentages are of those energies' mean size.", "method": "Plane-wave PAW DFT in our DFT code. rev-vdW-DF2 made the structures and vibrations, from starts that learned potentials proposed, and r²SCAN+rVV10, optB88-vdW and RPBE are single points on those structures. optB88-vdW is close kin to rev-vdW-DF2, so their agreement shows little, and RPBE has no dispersion, so it binds large fragments too weakly. A star marks what is adsorbed. Each fragment is alone in its cell on a clean face, where a film that grows is crowded and rough. Energies are electronic, with no zero-point energy unless they say so. The slab is W100, with its lowest 50 atoms held, in a cell of 1.78 nm² by 25 Å, with a dipole correction. Its k-mesh is 2×2 shifted for structures and 3×3 shifted for energies, which are extrapolated from a Gaussian smearing of 0.2 eV. Each energy had a search for lower electronic states. rev-vdW-DF2's also tested for a magnet, and the other methods have spin only where it found one. Wavenumbers are with the slab held still, so by the reduced mass the stretch of a bond to one of its atoms is too low, by up to about half where that atom is much the lighter. Reactants and products are each at their lowest found, and apart, from runs that aren't among those timed here. For a metal complex that any cycle doses, a whole silane, H2, O2, O3 and N2O, that is only among the forms in which it lands from the gas. Atoms count as bonded within 1.22 times the sum of their covalent radii plus 0.1 Å, and hollows of different stacking aren't told apart.", "search": "The learned potential PET-MAD began 36 scans and 80 guesses with the bonds half made, and refined the lowest. Another learned potential climbed from 32 copies of the lowest tops. DFT tried 3 of the lowest paths, and a lower one may exist. Moves between sites and conformers are taken to be faster than the step. One calculator jumped between all these structures, which is the likely cause of any warning on its trajectory's energy.", "known_errors": ["Against 15 barriers of small molecules on Ru, Rh, Ir and NiAl, derived from measurements (three are those of functionals that match molecular beams, one of them RPBE), the mean absolute error was 0.41 eV (46% of the mean size) in rev-vdW-DF2, 0.50 (55%) in r²SCAN+rVV10, 0.35 (39%) in optB88-vdW and 0.16 (18%) in RPBE. On average rev-vdW-DF2 put the 7 from the gas 0.56 eV (77%) too low, the 5 splittings on the surface 0.29 eV (31%) too low and the 3 recombinations 0.28 eV (22%) too high. In rev-vdW-DF2, 29 differences between them of over 0.2 eV (0.87 on average) were 58% off, and 86% had the right sign. So rev-vdW-DF2 missed our pass mark (0.2 eV and 25%, with differences under 50% off and 85% right in sign). RPBE met it. Trends between faces are barely tested. No measured case had a halogen, a precursor or a large ligand, or was on Mo or a silicide.", "In all 26 whole reactions that were checked against tabulated enthalpies (of metal halides, carbonyls and RuO₄), all four methods put the way from the gaseous precursor to the film too far uphill, by a mean 1.6 to 1.9 eV a molecule (47% to 57% of the mean size). Their spread doesn't show this error, and how it's shared among the steps is unknown.", "A random 162 steps were searched again on PET-MAD alone, about three times as hard and from another seed. In rev-vdW-DF2 its top was over 0.1 eV lower (about 14% of a typical barrier) in 24, and that much higher in 11. Only 10 of the lower ones were converged saddles that lead to the products, and those were at most 0.5 eV lower.", "As a test of the program alone, VASP made r²SCAN+rVV10 single points on the same structures for 1099 steps of smaller fragments without spin. Its barriers differed from our DFT code's by a mean 0.004 eV (0.6% of their mean size), and by at most 0.03."], "outcome": "On the lowest proposed path DFT couldn't converge this step's saddle, so the barrier is only an estimate, which may be too high or too low. The top is no stationary point: DFT relaxed it with its reacting coordinates held where PET-MAD's path was highest, and with springs on any other bond within the adsorbate that was about to part. ", "reaction_energy_eV": {"rev-vdW-DF2": 0.34, "r²SCAN+rVV10": 0.45, "optB88-vdW": 0.22, "RPBE": 0.04, "range": "0.41 eV, 156% of their mean size (0.23 eV without RPBE)", "signs": "agree"}, "in_rev-vdW-DF2": {"apart": {"Al(CH3)3Cl*": "Al to 3 W; C to 2 W; H to 1 W; C to 1 W; Cl to 3 W", "WCl4*": "W to 4 W; Cl to 1 W (×3); Cl to 2 W", "Al(CH3)2Cl*": "Al to 3 W; C to 1 W; Cl to 1 W", "W(CH3)Cl4*": "W to 4 W; Cl to 1 W (×3); Cl to 2 W"}, "at_the_top": {"bonds_to_the_slab_Å": {"Cl14–W(s)": [2.52, 2.7], "W15–W(s)": [2.52, 2.53, 3.22, 3.37], "Cl16–W(s)": [2.6, 2.81], "Cl17–W(s)": [2.59], "Cl18–W(s)": [2.57], "Cl19–W(s)": [2.59, 2.78]}, "own_bonds_Å": {"Al1–C2": 2.0, "Al1–C6": 1.96, "Al1–C10": 2.01, "Al1–Cl14": 2.71, "W15–Cl16": 2.54, "W15–Cl17": 2.36, "W15–Cl18": 2.44, "W15–Cl19": 2.56}, "bader_charge_e": -2.05, "bader_charges_e": {"Al1": 2.26, "C2": -0.74, "C6": -0.71, "C10": -0.71, "Cl14": -0.68, "W15": 0.91, "Cl16": -0.57, "Cl17": -0.57, "Cl18": -0.58, "Cl19": -0.57}, "work_function_eV": {"clean": 5.04, "with_it": 4.62}, "d_band_centre_of_the_bonded_atoms_when_clean_eV": 0.01, "largest_move_of_a_slab_atom_Å": 0.13, "wavenumbers_cm-1": "12 44 52 57 62 63 72 84 99 102 111 116 119 125 130 135 143 153 161 170 180 184 210 215 226 232 236 265 274 333 501 512 558 591 617 631 661 703 724 1044 1169 1180 1317 1345 1381 1390 1401 1407 2634 2694 2750 2927 2927 2987 2994 3011 3011"}}, "notes": ["Whatever has over nine atoms other than H is in a wider cell than the rest. Each energy is taken against its own cell's clean slab."], "notes_on_the_results": {"doubts": ["Al(CH3)3Cl* is 1.35 eV higher in rev-vdW-DF2 in the lowest pose found with no bond past the usual limit."]}, "run_times": ["a search for a fragment's poses with the learned potential PET-MAD (114 atoms): 930 s on 16 vCPUs (Intel Xeon).", "a search for a step's saddles with the learned potential PET-MAD (119 atoms): 3,563 s on 16 vCPUs (AMD EPYC).", "rev-vdW-DF2 search for a saddle and its ends in our DFT code, with the learned potential PET-MAD choosing the steps (119 atoms): 4,370 s on 16 vCPUs (AMD EPYC).", "rev-vdW-DF2 relaxation of a slab in our DFT code (100 atoms): 89 s on 16 vCPUs (AMD EPYC).", "rev-vdW-DF2 single point on a slab in our DFT code, with a search for lower electronic states, 3 runs (100 to 119 atoms): 66 to 2,328 s each on 16 vCPUs (AMD EPYC, Intel Xeon).", "r²SCAN+rVV10 single point on a slab in our DFT code, with a search for lower electronic states, 2 runs (100 to 119 atoms): 385 to 813 s each on 16 vCPUs (AMD EPYC, Intel Xeon).", "optB88-vdW single point on a slab in our DFT code, with a search for lower electronic states, 2 runs (100 to 119 atoms): 130 to 243 s each on 16 vCPUs (AMD EPYC).", "RPBE single point on a slab in our DFT code, with a search for lower electronic states, 2 runs (100 to 119 atoms): 82 to 159 s each on 16 vCPUs (AMD EPYC, Intel Xeon).", "searches for saddles and their ends with a learned potential, and not DFT (119 atoms): 34 s on one shared H100.", "rev-vdW-DF2 force constants of an adsorbate by finite differences in our DFT code, 4 runs (119 atoms): 1,535 to 4,360 s each on 16 vCPUs (AMD EPYC, Intel Xeon)."]}